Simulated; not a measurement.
{"step": "SiH2* → SiH* + H*", "face": "TiSi(210)", "about": "Part of a network of reactions for the thermal atomic layer deposition of TiSi on itself. The slab was cut from the crystal at rev-vdW-DF2's lattice (a = 6.520, b = 3.632, c = 4.994 Å), and is 8.2 Å thick, with its lowest 56% of atoms held and Si outermost. In rev-vdW-DF2 it had the lowest surface energy of 38 endings of 9 low-index faces that aren't polar, each in its smallest cell, at chemical potentials midway between those of the film's equilibria with its two neighbouring solids. In rev-vdW-DF2's tests of this slab with Cl, CO and an adatom, a finer k-mesh than the energies' moved an energy of adsorption by up to 0.005 eV (0.3%), a wider cell (where the site was the same) by 0.006 eV (0.4%), and more held layers by 0.03 eV (1.6%), where the percentages are of those energies' mean size.", "method": "Plane-wave PAW DFT in our DFT code. rev-vdW-DF2 made the structures and vibrations, from starts that learned potentials proposed, and r²SCAN+rVV10, optB88-vdW and RPBE are single points on those structures. optB88-vdW is close kin to rev-vdW-DF2, so their agreement shows little, and RPBE has no dispersion, so it binds large fragments too weakly. A star marks what is adsorbed. Each fragment is alone in its cell on a clean face, where a film that grows is crowded and rough. Energies are electronic, with no zero-point energy unless they say so. The slab is Ti32Si32, with its lowest 36 atoms held, in a cell of 0.97 nm² by 25 Å, with a dipole correction. Its k-mesh is 2×2 shifted for structures and 3×3 shifted for energies, which are extrapolated from a Gaussian smearing of 0.2 eV. Each energy had a search for lower electronic states. rev-vdW-DF2's also tested for a magnet, and the other methods have spin only where it found one. Wavenumbers are with the slab held still, so by the reduced mass the stretch of a bond to one of its atoms is too low, by up to about half where that atom is much the lighter. Reactants and products are each at their lowest found, and apart, from runs that aren't among those timed here. Atoms count as bonded within 1.22 times the sum of their covalent radii plus 0.1 Å, and hollows of different stacking aren't told apart.", "search": "The learned potential PET-MAD began 18 scans and 40 guesses with the bonds half made, and refined the lowest, which it also tried at 24 other places. Another learned potential climbed from 32 copies of the lowest tops. DFT tried 3 of the lowest paths, and a lower one may exist. Moves between sites and conformers are taken to be faster than the step. One calculator jumped between all these structures, which is the likely cause of any warning on its trajectory's energy.", "known_errors": ["Against 15 barriers of small molecules on Ru, Rh, Ir and NiAl, derived from measurements (three are those of functionals that match molecular beams, one of them RPBE), the mean absolute error was 0.41 eV (46% of the mean size) in rev-vdW-DF2, 0.50 (55%) in r²SCAN+rVV10, 0.35 (39%) in optB88-vdW and 0.16 (18%) in RPBE. On average rev-vdW-DF2 put the 7 from the gas 0.56 eV (77%) too low, the 5 splittings on the surface 0.29 eV (31%) too low and the 3 recombinations 0.28 eV (22%) too high. In rev-vdW-DF2, 29 differences between them of over 0.2 eV (0.87 on average) were 58% off, and 86% had the right sign. So rev-vdW-DF2 missed our pass mark (0.2 eV and 25%, with differences under 50% off and 85% right in sign). RPBE met it. Trends between faces are barely tested. No measured case had a halogen, a precursor or a large ligand, or was on Mo or a silicide.", "A random 162 steps were searched again on PET-MAD alone, about three times as hard and from another seed. In rev-vdW-DF2 its top was over 0.1 eV lower (about 14% of a typical barrier) in 24, and that much higher in 11. Only 10 of the lower ones were converged saddles that lead to the products, and those were at most 0.5 eV lower.", "As a test of the program alone, VASP made r²SCAN+rVV10 single points on the same structures for 1099 steps of smaller fragments without spin. Its barriers differed from our DFT code's by a mean 0.004 eV (0.6% of their mean size), and by at most 0.03."], "outcome": "The top is a saddle that was converged on DFT's forces, with a negative curvature along its mode. DFT relaxations from its two sides gave the structures before and after it. Those could stop at 0.05 eV/Å, so either may be a shelf and no true minimum.", "top_above_the_reactants_eV": {"rev-vdW-DF2": 0.61, "r²SCAN+rVV10": 0.66, "optB88-vdW": 0.64, "RPBE": 0.63, "range": "0.05 eV, 8% of their mean size (0.05 eV without RPBE)"}, "reaction_energy_eV": {"rev-vdW-DF2": 0.24, "r²SCAN+rVV10": 0.31, "optB88-vdW": 0.26, "RPBE": 0.34, "range": "0.10 eV, 35% of their mean size (0.07 eV without RPBE)", "signs": "agree"}, "rates": {"about": "By transition-state theory, at kT/h over the highest in free energy of the top and the two sides, with no tunnelling, diffusion or count of equivalent paths. Where two fragments meet, a constant is per site, and is to be multiplied by both coverages. The adsorbate's atoms vibrate harmonically on a rigid slab, with imaginary modes and those under 50 cm⁻¹ raised to that, which understates the entropy of what is loosely bound.", "°C": [200, 300, 400], "forward": {"rev-vdW-DF2_zero_point_change_to_the_top_eV": -0.1, "rev-vdW-DF2_prefactor_over_the_top_at_300_°C_per_s": "1.5e+13", "log10_rate_constant_per_s": {"rev-vdW-DF2": [7.6, 8.7, 9.4], "r²SCAN+rVV10": [7.2, 8.3, 9.1], "optB88-vdW": [7.3, 8.4, 9.2], "RPBE": [7.5, 8.6, 9.3], "range": [0.4, 0.4, 0.3], "range_without_RPBE": [0.4, 0.4, 0.3]}}, "backward": {"rev-vdW-DF2_zero_point_change_to_the_top_eV": -0.07, "rev-vdW-DF2_prefactor_over_the_top_at_300_°C_per_s": "1.3e+13", "log10_rate_constant_per_s": {"rev-vdW-DF2": [9.7, 10.4, 10.9], "r²SCAN+rVV10": [10.0, 10.7, 11.1], "optB88-vdW": [9.6, 10.3, 10.8], "RPBE": [10.6, 11.1, 11.5], "range": [1.0, 0.8, 0.7], "range_without_RPBE": [0.4, 0.4, 0.3]}}}, "in_rev-vdW-DF2": {"apart": {"SiH2*": "Si to 1 Si and 2 Ti; H to 1 Ti", "H*": "H to 1 Si and 2 Ti", "SiH*": "Si to 1 Si and 2 Ti; H to 1 Ti"}, "along_the_path": {"before": {"eV_against_the_top_on_the_structures_mesh": -0.43, "parting_Si1–H3_Å": 1.6, "bonded": "Si to 1 Si and 2 Ti; H to 1 Ti"}, "top": {"eV_against_the_top_on_the_structures_mesh": 0.0, "parting_Si1–H3_Å": 2.12, "bonded": "Si to 1 Si and 2 Ti; H to 1 Ti"}, "after": {"eV_against_the_top_on_the_structures_mesh": -0.05, "parting_Si1–H3_Å": 2.73, "bonded": "Si to 1 Si and 2 Ti; H to 2 Ti"}}, "at_the_top": {"bonds_to_the_slab_Å": {"Si1–Si(s)": [2.44], "Si1–Ti(s)": [2.46, 2.56], "H3–Ti(s)": [1.85]}, "own_bonds_Å": {"Si1–H2": 1.5}, "bader_charge_e": -0.69, "bader_charges_e": {"Si1": 0.34, "H2": -0.61, "H3": -0.42}, "work_function_eV": {"clean": 4.59, "with_it": 4.6}, "d_band_centre_of_the_bonded_atoms_when_clean_eV": 1.05, "largest_move_of_a_slab_atom_Å": 0.14, "wavenumbers_cm-1": "561i 154 177 302 395 470 513 1323 2068", "structure_Å": "Si1 0.00 0.00 1.34; H2 0.55 -0.05 2.74; H3 0.90 -1.81 0.67; Ti(s) 1.26 -0.71 -0.78; Ti(s) -1.67 0.68 -0.33; Si(s) 0.55 2.00 0.05"}}, "run_times": ["a search for a fragment's poses with the learned potential PET-MAD (67 atoms): 75 s on 16 vCPUs (AMD EPYC).", "a search for a step's saddles with the learned potential PET-MAD (67 atoms): 232 s on 16 vCPUs (AMD EPYC).", "rev-vdW-DF2 search for a saddle and its ends in our DFT code, with the learned potential PET-MAD choosing the steps (67 atoms): 551 s on 16 vCPUs (Intel Xeon).", "rev-vdW-DF2 relaxation of a slab in our DFT code (64 atoms): 52 s on 16 vCPUs (Intel Xeon).", "rev-vdW-DF2 single point on a slab in our DFT code, with a search for lower electronic states, 3 runs (64 to 67 atoms): 60 to 227 s each on 16 vCPUs (AMD EPYC, Intel Xeon).", "r²SCAN+rVV10 single point on a slab in our DFT code, with a search for lower electronic states, 2 runs (64 to 67 atoms): 108 to 346 s each on 16 vCPUs (AMD EPYC, Intel Xeon).", "optB88-vdW single point on a slab in our DFT code, with a search for lower electronic states, 2 runs (64 to 67 atoms): 59 to 72 s each on 16 vCPUs (Intel Xeon).", "RPBE single point on a slab in our DFT code, with a search for lower electronic states, 2 runs (64 to 67 atoms): 28 to 32 s each on 16 vCPUs (Intel Xeon).", "searches for saddles and their ends with a learned potential, and not DFT (67 atoms): 17 s on one shared H100.", "rev-vdW-DF2 force constants of an adsorbate by finite differences in our DFT code (67 atoms): 304 s on 16 vCPUs (Intel Xeon)."]}